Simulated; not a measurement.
{"material": "K on c-BN(110)", "family": "contacts to nitride semiconductors", "design": {"semiconductor": "c-BN", "face": "(110)", "contact": "K"}, "name": "K on c-BN(110)", "semiconductor": "c-BN", "semiconductor_face": "(110)", "contact": "K", "contact_structure": "bcc", "contact_space_group": "Im-3m", "spin": "none, so any magnetic order is left out", "terminating_element": null, "segregated_element": null, "method": "Periodic cells of alternating semiconductor and contact, each with two interfaces and its own orientation of the contact, which takes the strain. The learned potential PET-MAD chose each cell's endings and arrangement. Our DFT code then relaxed all but the semiconductor's middle in r²SCAN (PAW, 480 eV). A barrier joins r²SCAN's Fermi level to the bulk's HSE06 band edges through the electrostatic potential in that middle, with spin–orbit coupling in the valence edge. It and the interface energy are means of the cell's two interfaces. The interface energy is against the bulk semiconductor and the strained contact, whose strain energy is the learned potential's, at the chemical potentials given, which are in the middle of any range that is left free, and against the pure element for any added atoms. That with no reservoir has each cell at the potentials that favour it least, of those that the two crystals allow. A relaxation has settled once its forces are under 0.12 eV/Å and the next step promises under 0.03 eV, or once they are under 0.35 eV/Å and two steps have gained under 0.03 eV.", "check_against_measurements": {"summary": "This method failed its comparison with measurements on such contacts. Against published electron barriers of 13 contacts on GaN and AlN, it was 1.16 eV off (root mean square), though studies of n-type and p-type layers differ by more than that among themselves. Within one study, the difference between two contacts was 1.00 eV off, which is worse than the 0.42 eV of predicting none. AlGaN₂, BN, most compounds and interface energies are unchecked. That comparison came before the search was made to favour stoichiometric faces, and a rerun of most of its cases was still worse than predicting none. The calculated gaps of GaN and AlN are 3.15 and 5.61 eV, against a measured 3.43 (Liu et al., MRS Proceedings) and 6.02 (Physical Review B 82, 075208, 2010). So these values are this method's, and aren't known to be a real contact's.", "properties": {}}, "notes": ["every interface is clean and at 0 K; the search lets the outer 3 to 4 Å of each crystal mix, which for a reactive metal can take up most or all of the contact, as that may be only 11 Å thick", "the search is short and can miss the lowest arrangement, and the barriers have no image lowering or band bending", "the k-mesh is shifted to leave out the zone's centre, so states at a band's very edge aren't sampled; a negative barrier means that the Fermi level lies in the band, and its size is rough", "VASP supplied the band edges' small steps from the k-mesh to the true extrema, and the spin–orbit shift", "in choosing the cells, any more or less N than a stoichiometric face has was priced at whichever end of the semiconductor's range of chemical potentials favours it least"], "caution": "Some of these results are doubtful; see the notes after them.", "electron_barrier_eV": 1.29, "hole_barrier_eV": 4.49, "hse06_band_gap_eV": 5.78, "interface_energy_J_per_m2": 2.78, "interface_energy_with_no_reservoir_J_per_m2": 2.78, "values_are": "means over the cells", "cells_without_a_result": 0, "barrier_standard_error_eV": 0.14, "barrier_standard_error_is": "from the 0.27 eV by which such a contact's cells usually scatter", "chemical_potentials_against_the_elements_eV": {"B": -1.32, "N": -1.32, "K": 0.0}, "cells": [{"contact_face": "(110)", "contact_strains_percent": [-4.3, -4.3], "area_angstrom2": 36.9, "formula": "B64K8N64", "electron_barrier_eV": 1.25, "hole_barrier_eV": 4.53, "interface_energy_J_per_m2": 2.7, "k_mesh": [6, 4, 1], "largest_force_eV_per_angstrom": 0.111, "relaxation_settled": true, "thickest_mixed_layer_angstrom": 0.0, "contact_atoms": 8, "contact_atoms_over_3.6_angstrom_from_the_semiconductors": 4, "structure_from_the_learned_potential": {"lattice_angstrom": [[5.11, 0.0, 0.0], [0.0, 7.227, 0.0], [1.201, 1.684, 35.374]], "species": ["K", "K", "N", "N", "N", "N", "B", "B", "B", "B", "N", "N", "N", "N", "B", "B", "B", "B", "N", "N", "N", "N", "B", "B", "B", "B", "N", "N", "N", "N", "B", "B", "B", "B", "N", "N", "N", "N", "B", "B", "B", "B", "N", "N", "N", "N", "B", "B", "B", "B", "N", "N", "N", "N", "B", "B", "B", "B", "N", "N", "N", "N", "B", "B", "B", "B", "N", "N", "N", "N", "B", "B", "B", "B", "N", "N", "N", "N", "B", "B", "B", "B", "N", "N", "N", "N", "B", "B", "B", "B", "B", "B", "B", "B", "N", "N", "N", "N", "B", "B", "B", "B", "N", "N", "N", "N", "B", "B", "B", "B", "N", "N", "N", "N", "B", "B", "B", "B", "N", "N", "N", "N", "B", "B", "B", "B", "N", "N", "N", "N", "K", "K", "K", "K", "K", "K"], "cartesian_positions_angstrom": [[3.844, 0.293, -11.842], [1.286, 3.906, -11.842], [2.564, 6.208, -9.624], [2.55, 2.594, -9.624], [0.004, 2.595, -9.623], [5.109, 6.208, -9.625], [3.832, 1.957, -9.325], [3.836, 5.549, -9.329], [1.277, 1.936, -9.331], [1.281, 5.571, -9.326], [3.834, 0.844, -8.34], [1.278, 4.457, -8.342], [3.834, 4.45, -8.334], [1.278, 0.838, -8.336], [5.113, 3.58, -8.301], [2.558, 7.194, -8.302], [0.0, 7.193, -8.303], [2.554, 3.58, -8.302], [5.113, 2.685, -7.029], [2.555, 6.299, -7.029], [2.555, 2.685, -7.029], [5.11, 6.298, -7.03], [3.833, 5.407, -6.979], [3.834, 1.796, -6.978], [1.278, 5.408, -6.98], [1.279, 1.792, -6.98], [1.278, 4.502, -5.749], [3.833, 0.888, -5.749], [1.278, 0.888, -5.749], [3.833, 4.501, -5.748], [0.002, 3.604, -5.73], [2.556, 3.604, -5.73], [0.001, -0.01, -5.731], [2.556, -0.009, -5.731], [5.11, 2.702, -4.473], [5.11, 6.317, -4.474], [2.554, 2.703, -4.474], [2.556, 6.317, -4.475], [1.278, 5.418, -4.456], [1.278, 1.803, -4.457], [3.833, 1.804, -4.456], [3.834, 5.417, -4.456], [3.832, 4.517, -3.194], [3.832, 0.903, -3.194], [1.278, 4.517, -3.194], [1.278, 0.903, -3.194], [0.0, 0.0, -3.194], [0.0, 3.613, -3.194], [2.555, 0.0, -3.194], [2.555, 3.613, -3.194], [0.0, 6.323, -1.916], [0.0, 2.71, -1.916], [2.555, 6.323, -1.916], [2.555, 2.71, -1.916], [1.278, 1.807, -1.916], [1.278, 5.42, -1.916], [3.832, 1.807, -1.916], [3.832, 5.42, -1.916], [1.278, 0.903, -0.639], [1.278, 4.517, -0.639], [3.832, 0.903, -0.639], [3.832, 4.517, -0.639], [2.555, 3.613, -0.639], [2.555, 7.227, -0.639], [5.11, 3.613, -0.639], [5.11, 7.227, -0.639], [2.555, 2.71, 0.639], [2.555, 6.323, 0.639], [0.0, 2.71, 0.639], [0.0, 6.323, 0.639], [3.832, 5.42, 0.639], [3.832, 1.807, 0.639], [1.278, 5.42, 0.639], [1.278, 1.807, 0.639], [3.832, 4.517, 1.916], [3.832, 0.903, 1.916], [1.278, 4.517, 1.916], [1.278, 0.903, 1.916], [0.0, 0.0, 1.916], [0.0, 3.613, 1.916], [2.555, 0.0, 1.916], [2.555, 3.613, 1.916], [0.0, 6.323, 3.194], [0.0, 2.71, 3.194], [2.555, 6.323, 3.194], [2.555, 2.71, 3.194], [1.278, 1.807, 3.194], [1.278, 5.42, 3.194], [3.832, 1.807, 3.194], [3.832, 5.42, 3.194], [0.0, -0.002, 4.457], [0.001, 3.611, 4.456], [2.556, -0.002, 4.456], [2.556, 3.611, 4.457], [3.833, 0.898, 4.474], [1.277, 0.897, 4.473], [1.278, 4.511, 4.474], [3.832, 4.51, 4.474], [1.278, 1.798, 5.731], [1.278, 5.412, 5.731], [3.834, 1.799, 5.731], [3.834, 5.412, 5.731], [5.11, 6.311, 5.75], [5.11, 2.697, 5.748], [2.555, 6.31, 5.748], [2.555, 2.697, 5.75], [5.11, -0.008, 6.981], [5.109, 3.604, 6.98], [2.555, -0.01, 6.98], [2.555, 3.607, 6.979], [1.276, 4.496, 7.03], [3.831, 0.883, 7.029], [3.833, 4.497, 7.031], [1.278, 0.882, 7.03], [3.832, 1.778, 8.304], [1.276, 5.391, 8.305], [1.278, 1.778, 8.304], [3.834, 5.393, 8.305], [2.554, 6.262, 8.338], [5.11, 6.268, 8.343], [-0.0, 2.65, 8.338], [2.554, 2.654, 8.34], [2.554, 0.134, 9.331], [5.108, 0.15, 9.332], [2.554, 3.764, 9.329], [5.109, 3.748, 9.332], [1.279, 0.792, 9.625], [3.827, 0.792, 9.625], [1.272, 4.405, 9.625], [3.834, 4.406, 9.624], [2.546, 2.035, 11.9], [5.101, 5.647, 11.901], [2.541, 4.728, 15.735], [-0.013, 1.115, 15.731], [-0.054, 4.667, 19.701], [2.506, 1.054, 19.698]]}, "structure_relaxed_in_r2scan": {"lattice_angstrom": [[5.11, 0.0, 0.0], [0.0, 7.227, 0.0], [1.226, 1.583, 35.677]], "species": ["K", "K", "N", "N", "N", "N", "B", "B", "B", "B", "N", "N", "N", "N", "B", "B", "B", "B", "N", "N", "N", "N", "B", "B", "B", "B", "N", "N", "N", "N", "B", "B", "B", "B", "N", "N", "N", "N", "B", "B", "B", "B", "N", "N", "N", "N", "B", "B", "B", "B", "N", "N", "N", "N", "B", "B", "B", "B", "N", "N", "N", "N", "B", "B", "B", "B", "N", "N", "N", "N", "B", "B", "B", "B", "N", "N", "N", "N", "B", "B", "B", "B", "N", "N", "N", "N", "B", "B", "B", "B", "B", "B", "B", "B", "N", "N", "N", "N", "B", "B", "B", "B", "N", "N", "N", "N", "B", "B", "B", "B", "N", "N", "N", "N", "B", "B", "B", "B", "N", "N", "N", "N", "B", "B", "B", "B", "N", "N", "N", "N", "K", "K", "K", "K", "K", "K"], "cartesian_positions_angstrom": [[3.839, 0.236, -11.907], [1.283, 3.848, -11.907], [2.559, 6.267, -9.604], [2.55, 2.653, -9.603], [0.004, 2.653, -9.604], [5.105, 6.267, -9.603], [3.832, 2.013, -9.338], [3.832, 5.6, -9.346], [1.277, 1.987, -9.347], [1.277, 5.627, -9.338], [3.832, 0.895, -8.322], [1.276, 4.509, -8.322], [3.831, 4.502, -8.319], [1.278, 0.888, -8.318], [5.11, 3.615, -8.344], [2.556, 7.228, -8.344], [-0.001, 7.228, -8.344], [2.553, 3.615, -8.344], [5.111, 2.713, -7.023], [2.556, 6.325, -7.024], [2.553, 2.712, -7.023], [5.108, 6.325, -7.024], [3.832, 5.423, -7.007], [3.832, 1.814, -7.008], [1.277, 5.427, -7.008], [1.277, 1.811, -7.008], [1.278, 4.517, -5.746], [3.831, 0.903, -5.746], [1.276, 0.901, -5.745], [3.832, 4.514, -5.745], [0.001, 3.613, -5.747], [2.554, 3.612, -5.746], [-0.002, -0.001, -5.747], [2.554, -0.001, -5.747], [5.11, 2.71, -4.47], [5.11, 6.323, -4.47], [2.554, 2.71, -4.47], [2.556, 6.323, -4.47], [1.278, 5.422, -4.466], [1.277, 1.807, -4.467], [3.832, 1.808, -4.466], [3.833, 5.421, -4.467], [3.832, 4.517, -3.194], [3.832, 0.903, -3.194], [1.278, 4.517, -3.194], [1.278, 0.903, -3.194], [0.0, 0.0, -3.194], [0.0, 3.613, -3.194], [2.555, 0.0, -3.194], [2.555, 3.613, -3.194], [0.0, 6.323, -1.916], [0.0, 2.71, -1.916], [2.555, 6.323, -1.916], [2.555, 2.71, -1.916], [1.278, 1.807, -1.916], [1.278, 5.42, -1.916], [3.832, 1.807, -1.916], [3.832, 5.42, -1.916], [1.278, 0.903, -0.639], [1.278, 4.517, -0.639], [3.832, 0.903, -0.639], [3.832, 4.517, -0.639], [2.555, 3.613, -0.639], [2.555, 7.227, -0.639], [5.11, 3.613, -0.639], [5.11, 7.227, -0.639], [2.555, 2.71, 0.639], [2.555, 6.323, 0.639], [0.0, 2.71, 0.639], [0.0, 6.323, 0.639], [3.832, 5.42, 0.639], [3.832, 1.807, 0.639], [1.278, 5.42, 0.639], [1.278, 1.807, 0.639], [3.832, 4.517, 1.916], [3.832, 0.903, 1.916], [1.278, 4.517, 1.916], [1.278, 0.903, 1.916], [0.0, 0.0, 1.916], [0.0, 3.613, 1.916], [2.555, 0.0, 1.916], [2.555, 3.613, 1.916], [0.0, 6.323, 3.194], [0.0, 2.71, 3.194], [2.555, 6.323, 3.194], [2.555, 2.71, 3.194], [1.278, 1.807, 3.194], [1.278, 5.42, 3.194], [3.832, 1.807, 3.194], [3.832, 5.42, 3.194], [-0.001, 0.001, 4.466], [-0.001, 3.613, 4.467], [2.554, 0.0, 4.467], [2.554, 3.615, 4.466], [3.831, 0.902, 4.47], [1.277, 0.903, 4.47], [1.276, 4.516, 4.47], [3.832, 4.516, 4.47], [1.276, 1.805, 5.746], [1.275, 5.418, 5.746], [3.829, 1.805, 5.746], [3.83, 5.418, 5.747], [5.107, 6.321, 5.745], [5.108, 2.706, 5.744], [2.553, 6.32, 5.745], [2.553, 2.709, 5.745], [5.108, 0.005, 7.008], [5.108, 3.616, 7.007], [2.553, 0.004, 7.007], [2.553, 3.619, 7.008], [1.274, 4.517, 7.023], [3.83, 0.904, 7.022], [3.832, 4.517, 7.023], [1.276, 0.904, 7.022], [3.829, 1.806, 8.343], [1.275, 5.42, 8.343], [1.277, 1.806, 8.344], [3.832, 5.419, 8.344], [2.554, 6.307, 8.317], [5.108, 6.313, 8.322], [-0.002, 2.693, 8.317], [2.553, 2.7, 8.322], [2.554, 0.179, 9.344], [5.109, 0.203, 9.339], [2.554, 3.817, 9.339], [5.109, 3.792, 9.344], [1.281, 0.844, 9.602], [3.827, 0.845, 9.602], [1.272, 4.458, 9.602], [3.836, 4.458, 9.602], [2.549, 2.001, 11.92], [5.105, 5.615, 11.92], [2.551, 4.789, 15.871], [-0.011, 1.178, 15.873], [-0.022, 4.728, 19.68], [2.53, 1.099, 19.679]]}}, {"contact_face": "(110)", "contact_strains_percent": [-4.3, -4.3], "area_angstrom2": 55.4, "formula": "B96K12N96", "electron_barrier_eV": 1.19, "hole_barrier_eV": 4.59, "interface_energy_J_per_m2": 2.7, "k_mesh": [6, 2, 1], "largest_force_eV_per_angstrom": 0.114, "relaxation_settled": true, "thickest_mixed_layer_angstrom": 0.0, "contact_atoms": 12, "contact_atoms_over_3.6_angstrom_from_the_semiconductors": 6, "structure_from_the_learned_potential": {"lattice_angstrom": [[2.555, 3.613, 0.0], [-10.22, 7.227, 0.0], [-3.893, 1.692, 35.383]], "species": ["K", "K", "K", "N", "N", "N", "N", "N", "N", "B", "B", "B", "B", "B", "B", "N", "N", "N", "N", "N", "N", "B", "B", "B", "B", "B", "B", "N", "N", "N", "N", "N", "N", "B", "B", "B", "B", "B", "B", "N", "N", "N", "N", "N", "N", "B", "B", "B", "B", "B", "B", "N", "N", "N", "N", "N", "N", "B", "B", "B", "B", "B", "B", "N", "N", "N", "N", "N", "N", "B", "B", "B", "B", "B", "B", "N", "N", "N", "N", "N", "N", "B", "B", "B", "B", "B", "B", "N", "N", "N", "N", "N", "N", "B", "B", "B", "B", "B", "B", "N", "N", "N", "N", "N", "N", "B", "B", "B", "B", "B", "B", "N", "N", "N", "N", "N", "N", "B", "B", "B", "B", "B", "B", "N", "N", "N", "N", "N", "N", "B", "B", "B", "B", "B", "B", "B", "B", "B", "B", "B", "B", "N", "N", "N", "N", "N", "N", "B", "B", "B", "B", "B", "B", "N", "N", "N", "N", "N", "N", "B", "B", "B", "B", "B", "B", "N", "N", "N", "N", "N", "N", "B", "B", "B", "B", "B", "B", "N", "N", "N", "N", "N", "N", "B", "B", "B", "B", "B", "B", "N", "N", "N", "N", "N", "N", "K", "K", "K", "K", "K", "K", "K", "K", "K"], "cartesian_positions_angstrom": [[-8.934, 7.521, -11.844], [-1.268, 3.907, -11.844], [-3.823, 7.519, -11.843], [-7.669, 6.21, -9.626], [-7.66, 9.821, -9.628], [-2.552, 2.595, -9.626], [-5.106, 6.207, -9.626], [-0.004, 2.596, -9.627], [-2.56, 6.206, -9.625], [1.278, 1.957, -9.327], [-1.277, 1.937, -9.332], [-6.387, 9.162, -9.333], [-6.388, 5.569, -9.325], [-3.833, 5.546, -9.332], [-1.278, 5.57, -9.325], [-8.942, 8.071, -8.34], [-3.833, 8.068, -8.339], [-6.388, 8.064, -8.337], [1.278, 4.452, -8.336], [-3.834, 4.449, -8.336], [-1.277, 4.456, -8.34], [-7.667, 7.194, -8.304], [-2.554, 3.58, -8.304], [-5.11, 7.191, -8.304], [-2.557, 7.191, -8.303], [-10.218, 7.193, -8.306], [-0.0, 3.58, -8.304], [-5.11, 6.297, -7.028], [-7.665, 9.913, -7.028], [-2.557, 6.296, -7.028], [-2.554, 2.685, -7.029], [-0.001, 2.686, -7.03], [-7.666, 6.299, -7.03], [-1.277, 5.407, -6.979], [-3.833, 5.404, -6.98], [-6.387, 9.018, -6.98], [-1.276, 1.792, -6.98], [-6.389, 5.407, -6.978], [1.277, 1.795, -6.98], [-6.388, 8.115, -5.748], [-1.277, 4.5, -5.749], [-8.942, 8.117, -5.749], [-1.278, 0.888, -5.748], [-3.833, 4.5, -5.749], [-6.388, 4.501, -5.748], [0.001, -0.008, -5.729], [-5.11, 7.217, -5.729], [0.001, 3.604, -5.73], [-2.555, 3.603, -5.729], [-5.11, 3.604, -5.73], [-7.665, 7.218, -5.729], [-7.666, 9.932, -4.473], [-5.111, 6.317, -4.472], [-7.666, 6.317, -4.473], [-0.0, 2.704, -4.473], [-2.555, 2.703, -4.473], [-2.556, 6.317, -4.474], [-1.276, 1.805, -4.455], [-6.388, 9.032, -4.456], [1.279, 1.806, -4.455], [-1.277, 5.418, -4.457], [-3.832, 5.417, -4.457], [-6.388, 5.418, -4.456], [-6.387, 8.13, -3.194], [-3.832, 4.517, -3.194], [-6.387, 4.517, -3.194], [-1.278, 4.517, -3.194], [-8.942, 8.13, -3.194], [-1.278, 0.903, -3.194], [-7.665, 7.227, -3.194], [-5.11, 3.613, -3.194], [-5.11, 7.227, -3.194], [-2.555, 3.613, -3.194], [-10.22, 7.227, -3.194], [0.0, 3.613, -3.194], [-7.665, 6.323, -1.916], [-2.555, 6.323, -1.916], [-5.11, 6.323, -1.916], [-2.555, 2.71, -1.916], [-7.665, 9.936, -1.916], [0.0, 2.71, -1.916], [-6.387, 9.033, -1.916], [-3.832, 5.42, -1.916], [-6.387, 5.42, -1.916], [-1.278, 5.42, -1.916], [1.278, 1.807, -1.916], [-1.278, 1.807, -1.916], [-6.387, 8.13, -0.639], [-3.832, 4.517, -0.639], [-6.387, 4.517, -0.639], [-1.278, 4.517, -0.639], [-8.942, 8.13, -0.639], [-1.278, 0.903, -0.639], [-7.665, 7.227, -0.639], [-5.11, 3.613, -0.639], [-5.11, 7.227, -0.639], [-2.555, 3.613, -0.639], [0.0, 0.0, -0.639], [0.0, 3.613, -0.639], [-7.665, 6.323, 0.639], [-2.555, 6.323, 0.639], [-5.11, 6.323, 0.639], [-2.555, 2.71, 0.639], [-7.665, 9.936, 0.639], [0.0, 2.71, 0.639], [-6.387, 9.033, 0.639], [-3.832, 5.42, 0.639], [-6.387, 5.42, 0.639], [-1.278, 5.42, 0.639], [-8.942, 9.033, 0.639], [-1.278, 1.807, 0.639], [-6.387, 8.13, 1.916], [-3.832, 4.517, 1.916], [-6.387, 4.517, 1.916], [-1.278, 4.517, 1.916], [-8.942, 8.13, 1.916], [-1.278, 0.903, 1.916], [-7.665, 7.227, 1.916], [-5.11, 3.613, 1.916], [-5.11, 7.227, 1.916], [-2.555, 3.613, 1.916], [-10.22, 7.227, 1.916], [0.0, 3.613, 1.916], [-7.665, 6.323, 3.194], [-2.555, 6.323, 3.194], [-5.11, 6.323, 3.194], [-2.555, 2.71, 3.194], [-7.665, 9.936, 3.194], [0.0, 2.71, 3.194], [-6.387, 9.033, 3.194], [-3.832, 5.42, 3.194], [-6.387, 5.42, 3.194], [-1.278, 5.42, 3.194], [1.278, 1.807, 3.194], [-1.278, 1.807, 3.194], [-5.111, 3.612, 4.456], [-7.665, 7.226, 4.455], [-2.556, 3.612, 4.455], [-5.111, 7.226, 4.454], [-0.0, 3.612, 4.456], [-0.001, -0.001, 4.455], [-1.279, 0.899, 4.473], [-1.279, 4.511, 4.473], [-8.944, 8.125, 4.474], [-3.834, 4.512, 4.473], [-6.389, 8.126, 4.473], [-6.389, 4.513, 4.474], [1.276, 1.8, 5.73], [-1.28, 5.413, 5.73], [-6.389, 5.415, 5.73], [-1.28, 1.801, 5.73], [-6.389, 9.028, 5.729], [-3.834, 5.414, 5.73], [-2.558, 2.698, 5.748], [-7.667, 6.312, 5.749], [-7.668, 9.926, 5.748], [-5.112, 6.312, 5.747], [-0.002, 2.698, 5.748], [-2.558, 6.311, 5.748], [-2.558, 3.603, 6.979], [-0.003, -0.008, 6.978], [-0.004, 3.606, 6.977], [-7.668, 7.22, 6.978], [-5.113, 7.218, 6.978], [-5.113, 3.607, 6.977], [-8.947, 8.11, 7.03], [-6.392, 4.497, 7.029], [-1.282, 4.496, 7.028], [-1.281, 0.883, 7.029], [-6.391, 8.11, 7.028], [-3.834, 4.496, 7.028], [-1.283, 5.393, 8.303], [-1.28, 1.781, 8.302], [-8.948, 9.008, 8.304], [-6.39, 9.007, 8.304], [-3.836, 5.393, 8.303], [-6.393, 5.395, 8.302], [-7.669, 9.876, 8.334], [-2.559, 2.649, 8.335], [-5.114, 6.263, 8.333], [-0.004, 2.656, 8.337], [-7.67, 6.269, 8.338], [-2.559, 6.269, 8.338], [-0.003, 3.768, 9.326], [-7.668, 7.38, 9.327], [-2.558, 3.748, 9.329], [-0.002, 0.134, 9.33], [-5.114, 3.767, 9.327], [-5.113, 7.36, 9.328], [1.279, 4.409, 9.622], [-1.285, 4.408, 9.624], [-6.386, 8.021, 9.623], [-3.832, 4.408, 9.624], [-8.949, 8.021, 9.623], [-3.841, 8.022, 9.622], [-0.01, 2.039, 11.896], [-2.565, 5.654, 11.898], [-7.677, 5.651, 11.897], [-7.688, 8.329, 15.725], [-5.148, 4.702, 15.727], [-2.58, 1.103, 15.742], [-7.706, 4.672, 19.699], [-2.61, 4.657, 19.698], [2.506, 4.666, 19.709]]}, "structure_relaxed_in_r2scan": {"lattice_angstrom": [[2.555, 3.613, 0.0], [-10.22, 7.227, 0.0], [-3.886, 1.684, 35.572]], "species": ["K", "K", "K", "N", "N", "N", "N", "N", "N", "B", "B", "B", "B", "B", "B", "N", "N", "N", "N", "N", "N", "B", "B", "B", "B", "B", "B", "N", "N", "N", "N", "N", "N", "B", "B", "B", "B", "B", "B", "N", "N", "N", "N", "N", "N", "B", "B", "B", "B", "B", "B", "N", "N", "N", "N", "N", "N", "B", "B", "B", "B", "B", "B", "N", "N", "N", "N", "N", "N", "B", "B", "B", "B", "B", "B", "N", "N", "N", "N", "N", "N", "B", "B", "B", "B", "B", "B", "N", "N", "N", "N", "N", "N", "B", "B", "B", "B", "B", "B", "N", "N", "N", "N", "N", "N", "B", "B", "B", "B", "B", "B", "N", "N", "N", "N", "N", "N", "B", "B", "B", "B", "B", "B", "N", "N", "N", "N", "N", "N", "B", "B", "B", "B", "B", "B", "B", "B", "B", "B", "B", "B", "N", "N", "N", "N", "N", "N", "B", "B", "B", "B", "B", "B", "N", "N", "N", "N", "N", "N", "B", "B", "B", "B", "B", "B", "N", "N", "N", "N", "N", "N", "B", "B", "B", "B", "B", "B", "N", "N", "N", "N", "N", "N", "B", "B", "B", "B", "B", "B", "N", "N", "N", "N", "N", "N", "K", "K", "K", "K", "K", "K", "K", "K", "K"], "cartesian_positions_angstrom": [[-8.937, 7.376, -12.032], [-1.272, 3.764, -12.035], [-3.828, 7.377, -12.032], [-7.669, 6.268, -9.6], [-7.66, 9.881, -9.6], [-2.55, 2.655, -9.6], [-5.105, 6.268, -9.6], [-0.005, 2.655, -9.6], [-2.56, 6.268, -9.6], [1.278, 2.009, -9.345], [-1.278, 1.988, -9.346], [-6.387, 9.215, -9.346], [-6.387, 5.622, -9.345], [-3.832, 5.601, -9.347], [-1.278, 5.622, -9.345], [-8.942, 8.121, -8.325], [-3.832, 8.121, -8.326], [-6.387, 8.114, -8.323], [1.278, 4.5, -8.322], [-3.832, 4.5, -8.323], [-1.278, 4.507, -8.325], [-7.666, 7.23, -8.348], [-2.554, 3.617, -8.348], [-5.108, 7.23, -8.348], [-2.556, 7.23, -8.348], [-10.218, 7.231, -8.348], [-0.001, 3.618, -8.348], [-5.109, 6.326, -7.025], [-7.664, 9.939, -7.025], [-2.556, 6.326, -7.025], [-2.554, 2.713, -7.025], [-0.001, 2.712, -7.025], [-7.666, 6.326, -7.025], [-1.278, 5.426, -7.01], [-3.833, 5.423, -7.01], [-6.387, 9.036, -7.009], [-1.278, 1.81, -7.009], [-6.388, 5.425, -7.011], [1.277, 1.812, -7.01], [-6.388, 8.128, -5.746], [-1.278, 4.516, -5.746], [-8.942, 8.129, -5.746], [-1.278, 0.902, -5.746], [-3.833, 4.515, -5.745], [-6.388, 4.516, -5.747], [0.0, -0.001, -5.748], [-5.11, 7.225, -5.748], [-0.0, 3.612, -5.748], [-2.555, 3.612, -5.748], [-5.11, 3.612, -5.748], [-7.665, 7.225, -5.748], [-7.665, 9.936, -4.47], [-5.11, 6.323, -4.47], [-7.665, 6.323, -4.47], [-0.0, 2.71, -4.47], [-2.555, 2.71, -4.47], [-2.556, 6.323, -4.47], [-1.278, 1.807, -4.466], [-6.387, 9.034, -4.466], [1.277, 1.808, -4.467], [-1.278, 5.421, -4.467], [-3.833, 5.421, -4.466], [-6.387, 5.421, -4.467], [-6.387, 8.13, -3.194], [-3.832, 4.517, -3.194], [-6.387, 4.517, -3.194], [-1.278, 4.517, -3.194], [-8.942, 8.13, -3.194], [-1.278, 0.903, -3.194], [-7.665, 7.227, -3.194], [-5.11, 3.613, -3.194], [-5.11, 7.227, -3.194], [-2.555, 3.613, -3.194], [-10.22, 7.227, -3.194], [0.0, 3.613, -3.194], [-7.665, 6.323, -1.916], [-2.555, 6.323, -1.916], [-5.11, 6.323, -1.916], [-2.555, 2.71, -1.916], [-7.665, 9.936, -1.916], [0.0, 2.71, -1.916], [-6.387, 9.033, -1.916], [-3.832, 5.42, -1.916], [-6.387, 5.42, -1.916], [-1.278, 5.42, -1.916], [1.278, 1.807, -1.916], [-1.278, 1.807, -1.916], [-6.387, 8.13, -0.639], [-3.832, 4.517, -0.639], [-6.387, 4.517, -0.639], [-1.278, 4.517, -0.639], [-8.942, 8.13, -0.639], [-1.278, 0.903, -0.639], [-7.665, 7.227, -0.639], [-5.11, 3.613, -0.639], [-5.11, 7.227, -0.639], [-2.555, 3.613, -0.639], [0.0, 0.0, -0.639], [0.0, 3.613, -0.639], [-7.665, 6.323, 0.639], [-2.555, 6.323, 0.639], [-5.11, 6.323, 0.639], [-2.555, 2.71, 0.639], [-7.665, 9.936, 0.639], [0.0, 2.71, 0.639], [-6.387, 9.033, 0.639], [-3.832, 5.42, 0.639], [-6.387, 5.42, 0.639], [-1.278, 5.42, 0.639], [-8.942, 9.033, 0.639], [-1.278, 1.807, 0.639], [-6.387, 8.13, 1.916], [-3.832, 4.517, 1.916], [-6.387, 4.517, 1.916], [-1.278, 4.517, 1.916], [-8.942, 8.13, 1.916], [-1.278, 0.903, 1.916], [-7.665, 7.227, 1.916], [-5.11, 3.613, 1.916], [-5.11, 7.227, 1.916], [-2.555, 3.613, 1.916], [-10.22, 7.227, 1.916], [0.0, 3.613, 1.916], [-7.665, 6.323, 3.194], [-2.555, 6.323, 3.194], [-5.11, 6.323, 3.194], [-2.555, 2.71, 3.194], [-7.665, 9.936, 3.194], [0.0, 2.71, 3.194], [-6.387, 9.033, 3.194], [-3.832, 5.42, 3.194], [-6.387, 5.42, 3.194], [-1.278, 5.42, 3.194], [1.278, 1.807, 3.194], [-1.278, 1.807, 3.194], [-5.11, 3.614, 4.467], [-7.665, 7.228, 4.466], [-2.556, 3.614, 4.466], [-5.11, 7.227, 4.466], [-0.001, 3.615, 4.466], [-0.001, 0.001, 4.466], [-1.278, 0.903, 4.47], [-1.278, 4.516, 4.47], [-8.943, 8.13, 4.47], [-3.833, 4.516, 4.47], [-6.387, 8.13, 4.47], [-6.388, 4.516, 4.47], [1.276, 1.806, 5.748], [-1.279, 5.42, 5.748], [-6.389, 5.42, 5.748], [-1.278, 1.806, 5.748], [-6.388, 9.033, 5.748], [-3.833, 5.42, 5.748], [-2.556, 2.71, 5.745], [-7.666, 6.324, 5.747], [-7.666, 9.936, 5.746], [-5.111, 6.323, 5.745], [-0.001, 2.71, 5.746], [-2.556, 6.324, 5.747], [-2.556, 3.618, 7.009], [-0.001, 0.005, 7.009], [-0.001, 3.62, 7.01], [-7.666, 7.234, 7.01], [-5.111, 7.231, 7.009], [-5.111, 3.62, 7.01], [-8.945, 8.134, 7.024], [-6.39, 4.52, 7.024], [-1.28, 4.52, 7.025], [-1.278, 0.907, 7.024], [-6.388, 8.134, 7.024], [-3.833, 4.52, 7.024], [-1.28, 5.425, 8.347], [-1.277, 1.812, 8.347], [-8.945, 9.038, 8.347], [-6.387, 9.038, 8.347], [-3.832, 5.424, 8.347], [-6.39, 5.425, 8.347], [-7.666, 9.922, 8.321], [-2.556, 2.695, 8.322], [-5.111, 6.308, 8.322], [-0.001, 2.702, 8.325], [-7.666, 6.315, 8.325], [-2.556, 6.315, 8.325], [-0.001, 3.816, 9.345], [-7.666, 7.429, 9.345], [-2.556, 3.796, 9.344], [-0.001, 0.183, 9.344], [-5.111, 3.816, 9.345], [-5.111, 7.41, 9.344], [1.282, 4.462, 9.599], [-1.283, 4.462, 9.599], [-6.383, 8.076, 9.598], [-3.828, 4.462, 9.599], [-8.948, 8.076, 9.598], [-3.838, 8.075, 9.599], [-0.008, 1.926, 12.04], [-2.563, 5.539, 12.042], [-7.676, 5.539, 12.04], [-7.7, 8.349, 15.856], [-5.152, 4.764, 15.866], [-2.57, 1.143, 15.879], [-7.735, 4.67, 19.691], [-2.592, 4.702, 19.685], [2.508, 4.676, 19.672]]}}, {"contact_face": "(100)", "contact_strains_percent": [1.5, -4.3], "area_angstrom2": 55.4, "formula": "B96K10N96", "electron_barrier_eV": 1.33, "hole_barrier_eV": 4.45, "interface_energy_J_per_m2": 2.79, "k_mesh": [6, 4, 1], "largest_force_eV_per_angstrom": 0.07, "relaxation_settled": true, "thickest_mixed_layer_angstrom": 0.0, "contact_atoms": 10, "contact_atoms_over_3.6_angstrom_from_the_semiconductors": 4, "structure_from_the_learned_potential": {"lattice_angstrom": [[5.11, 0.0, 0.0], [0.0, 10.84, 0.0], [1.169, -2.868, 34.598]], "species": ["K", "K", "K", "N", "N", "N", "N", "N", "N", "B", "B", "B", "B", "B", "B", "N", "N", "N", "N", "N", "N", "B", "B", "B", "B", "B", "B", "N", "N", "N", "N", "N", "N", "B", "B", "B", "B", "B", "B", "N", "N", "N", "N", "N", "N", "B", "B", "B", "B", "B", "B", "N", "N", "N", "N", "N", "N", "B", "B", "B", "B", "B", "B", "N", "N", "N", "N", "N", "N", "B", "B", "B", "B", "B", "B", "N", "N", "N", "N", "N", "N", "B", "B", "B", "B", "B", "B", "N", "N", "N", "N", "N", "N", "B", "B", "B", "B", "B", "B", "N", "N", "N", "N", "N", "N", "B", "B", "B", "B", "B", "B", "N", "N", "N", "N", "N", "N", "B", "B", "B", "B", "B", "B", "N", "N", "N", "N", "N", "N", "B", "B", "B", "B", "B", "B", "B", "B", "B", "B", "B", "B", "N", "N", "N", "N", "N", "N", "B", "B", "B", "B", "B", "B", "N", "N", "N", "N", "N", "N", "B", "B", "B", "B", "B", "B", "N", "N", "N", "N", "N", "N", "B", "B", "B", "B", "B", "B", "N", "N", "N", "N", "N", "N", "B", "B", "B", "B", "B", "B", "N", "N", "N", "N", "N", "N", "K", "K", "K", "K", "K", "K", "K"], "cartesian_positions_angstrom": [[3.844, 3.902, -11.873], [1.29, 7.358, -11.86], [1.284, 0.476, -11.804], [2.552, 9.825, -9.63], [5.108, 2.595, -9.624], [0.008, 9.824, -9.63], [2.553, 6.201, -9.625], [0.006, 6.2, -9.625], [2.56, 2.594, -9.622], [3.835, 9.174, -9.352], [3.834, 1.937, -9.331], [1.28, 9.176, -9.324], [3.834, 5.566, -9.325], [1.28, 5.547, -9.327], [1.279, 1.961, -9.316], [3.835, 8.07, -8.35], [1.279, 8.067, -8.341], [1.279, 0.844, -8.34], [3.834, 4.456, -8.338], [3.834, 0.839, -8.338], [1.279, 4.451, -8.333], [2.556, 10.805, -8.308], [5.111, 7.193, -8.307], [0.002, 10.805, -8.308], [2.557, 7.194, -8.307], [5.11, 3.579, -8.3], [2.558, 3.58, -8.3], [5.109, 6.3, -7.03], [5.11, 9.912, -7.032], [2.554, 9.912, -7.032], [2.555, 6.301, -7.03], [2.554, 2.685, -7.028], [-0.001, 2.685, -7.028], [3.832, 9.02, -6.987], [1.278, 9.02, -6.982], [3.832, 5.409, -6.979], [1.278, 5.408, -6.979], [3.832, 1.791, -6.98], [1.277, 1.793, -6.978], [3.832, 8.115, -5.752], [1.276, 8.115, -5.75], [3.832, 4.501, -5.749], [1.277, 4.502, -5.747], [1.277, 0.886, -5.749], [3.832, 0.886, -5.748], [0.0, 7.217, -5.73], [2.555, -0.012, -5.731], [2.555, 3.604, -5.729], [0.0, 3.604, -5.729], [2.555, 7.218, -5.731], [5.11, -0.012, -5.731], [-0.0, 6.317, -4.473], [2.555, 9.93, -4.474], [2.554, 2.704, -4.473], [5.109, 2.704, -4.473], [2.555, 6.318, -4.474], [-0.001, 9.93, -4.473], [3.833, 9.03, -4.457], [3.833, 5.418, -4.456], [1.278, 1.803, -4.456], [1.278, 5.418, -4.455], [3.832, 1.803, -4.456], [1.278, 9.03, -4.457], [3.832, 4.517, -3.194], [3.832, 8.13, -3.194], [3.832, 0.903, -3.194], [1.278, 4.517, -3.194], [1.278, 8.13, -3.194], [1.278, 0.903, -3.194], [0.0, 7.227, -3.194], [0.0, 0.0, -3.194], [0.0, 3.613, -3.194], [2.555, 7.227, -3.194], [2.555, 0.0, -3.194], [2.555, 3.613, -3.194], [0.0, 6.323, -1.916], [0.0, 9.936, -1.916], [0.0, 2.71, -1.916], [2.555, 6.323, -1.916], [2.555, 9.936, -1.916], [2.555, 2.71, -1.916], [1.278, 9.033, -1.916], [1.278, 1.807, -1.916], [1.278, 5.42, -1.916], [3.832, 9.033, -1.916], [3.832, 1.807, -1.916], [3.832, 5.42, -1.916], [1.278, 8.13, -0.639], [1.278, 0.903, -0.639], [1.278, 4.517, -0.639], [3.832, 8.13, -0.639], [3.832, 0.903, -0.639], [3.832, 4.517, -0.639], [2.555, 0.0, -0.639], [2.555, 3.613, -0.639], [2.555, 7.227, -0.639], [5.11, 0.0, -0.639], [5.11, 3.613, -0.639], [5.11, 7.227, -0.639], [2.555, 9.936, 0.639], [2.555, 2.71, 0.639], [2.555, 6.323, 0.639], [0.0, 9.936, 0.639], [0.0, 2.71, 0.639], [0.0, 6.323, 0.639], [3.832, 1.807, 0.639], [3.832, 5.42, 0.639], [3.832, 9.033, 0.639], [1.278, 1.807, 0.639], [1.278, 5.42, 0.639], [1.278, 9.033, 0.639], [3.832, 0.903, 1.916], [3.832, 4.517, 1.916], [3.832, 8.13, 1.916], [1.278, 0.903, 1.916], [1.278, 4.517, 1.916], [1.278, 8.13, 1.916], [0.0, 3.613, 1.916], [0.0, 7.227, 1.916], [0.0, 0.0, 1.916], [2.555, 3.613, 1.916], [2.555, 7.227, 1.916], [2.555, 0.0, 1.916], [0.0, 2.71, 3.194], [0.0, 6.323, 3.194], [0.0, 9.936, 3.194], [2.555, 2.71, 3.194], [2.555, 6.323, 3.194], [2.555, 9.936, 3.194], [1.278, 5.42, 3.194], [1.278, 9.033, 3.194], [1.278, 1.807, 3.194], [3.832, 5.42, 3.194], [3.832, 9.033, 3.194], [3.832, 1.807, 3.194], [5.11, -0.001, 4.455], [2.557, 3.611, 4.456], [0.0, 7.226, 4.456], [2.555, 7.224, 4.457], [0.001, 3.611, 4.457], [2.554, -0.0, 4.455], [1.277, 8.124, 4.472], [3.832, 0.898, 4.474], [1.279, 4.51, 4.474], [1.276, 0.898, 4.473], [3.831, 8.124, 4.472], [3.832, 4.512, 4.474], [1.278, 9.027, 5.728], [3.832, 1.799, 5.732], [1.278, 5.412, 5.731], [3.833, 5.41, 5.732], [3.831, 9.026, 5.727], [1.277, 1.799, 5.731], [5.109, 2.696, 5.749], [-0.002, 9.924, 5.746], [2.555, 6.308, 5.748], [2.554, 2.697, 5.75], [-0.001, 6.309, 5.748], [2.554, 9.925, 5.747], [-0.0, 3.603, 6.98], [-0.001, 7.219, 6.976], [2.555, 7.217, 6.978], [0.0, -0.01, 6.978], [2.554, -0.008, 6.978], [2.554, 3.604, 6.984], [1.277, 8.11, 7.026], [3.831, 0.882, 7.029], [3.832, 4.495, 7.031], [3.831, 8.11, 7.025], [1.276, 4.496, 7.03], [1.277, 0.884, 7.03], [1.276, 9.006, 8.299], [3.831, 5.391, 8.306], [1.275, 5.392, 8.306], [3.828, 9.007, 8.298], [3.831, 1.78, 8.306], [1.277, 1.782, 8.306], [-0.002, 9.874, 8.332], [-0.002, 6.268, 8.336], [-0.002, 2.652, 8.34], [2.553, 6.264, 8.335], [2.551, 9.881, 8.338], [2.554, 2.655, 8.348], [0.0, 3.76, 9.323], [-0.001, 7.385, 9.313], [-0.003, 0.13, 9.323], [2.552, 0.148, 9.326], [2.555, 7.36, 9.328], [2.555, 3.76, 9.349], [3.838, 4.411, 9.625], [1.272, 4.412, 9.624], [1.281, 8.019, 9.619], [3.834, 0.787, 9.62], [1.269, 0.785, 9.62], [3.828, 8.019, 9.62], [5.091, 5.847, 11.836], [5.099, 1.847, 11.932], [2.541, 9.253, 11.933], [2.505, 6.423, 15.716], [2.527, 1.054, 15.819], [-0.036, 9.063, 18.885], [-0.06, 3.803, 18.909]]}, "structure_relaxed_in_r2scan": {"lattice_angstrom": [[5.11, 0.0, 0.0], [0.0, 10.84, 0.0], [1.192, -2.79, 34.745]], "species": ["K", "K", "K", "N", "N", "N", "N", "N", "N", "B", "B", "B", "B", "B", "B", "N", "N", "N", "N", "N", "N", "B", "B", "B", "B", "B", "B", "N", "N", "N", "N", "N", "N", "B", "B", "B", "B", "B", "B", "N", "N", "N", "N", "N", "N", "B", "B", "B", "B", "B", "B", "N", "N", "N", "N", "N", "N", "B", "B", "B", "B", "B", "B", "N", "N", "N", "N", "N", "N", "B", "B", "B", "B", "B", "B", "N", "N", "N", "N", "N", "N", "B", "B", "B", "B", "B", "B", "N", "N", "N", "N", "N", "N", "B", "B", "B", "B", "B", "B", "N", "N", "N", "N", "N", "N", "B", "B", "B", "B", "B", "B", "N", "N", "N", "N", "N", "N", "B", "B", "B", "B", "B", "B", "N", "N", "N", "N", "N", "N", "B", "B", "B", "B", "B", "B", "B", "B", "B", "B", "B", "B", "N", "N", "N", "N", "N", "N", "B", "B", "B", "B", "B", "B", "N", "N", "N", "N", "N", "N", "B", "B", "B", "B", "B", "B", "N", "N", "N", "N", "N", "N", "B", "B", "B", "B", "B", "B", "N", "N", "N", "N", "N", "N", "B", "B", "B", "B", "B", "B", "N", "N", "N", "N", "N", "N", "K", "K", "K", "K", "K", "K", "K"], "cartesian_positions_angstrom": [[3.835, 3.655, -12.132], [1.284, 7.15, -12.109], [1.283, 0.196, -12.047], [2.55, 9.887, -9.596], [5.105, 2.657, -9.598], [0.004, 9.888, -9.596], [2.551, 6.269, -9.596], [0.004, 6.268, -9.597], [2.56, 2.657, -9.598], [3.832, 9.231, -9.363], [3.832, 1.992, -9.347], [1.277, 9.231, -9.331], [3.832, 5.622, -9.346], [1.277, 5.605, -9.342], [1.278, 2.014, -9.342], [3.832, 8.124, -8.329], [1.277, 8.118, -8.318], [1.277, 0.898, -8.32], [3.833, 4.509, -8.321], [3.832, 0.891, -8.318], [1.277, 4.504, -8.318], [2.553, 10.847, -8.345], [5.109, 7.232, -8.349], [0.001, 10.847, -8.346], [2.555, 7.232, -8.349], [5.108, 3.617, -8.346], [2.556, 3.617, -8.346], [5.11, 6.326, -7.023], [5.111, 9.94, -7.022], [2.554, 9.94, -7.021], [2.555, 6.327, -7.023], [2.555, 2.713, -7.021], [-0.001, 2.713, -7.021], [3.832, 9.042, -7.013], [1.277, 9.04, -7.006], [3.832, 5.428, -7.01], [1.277, 5.427, -7.01], [3.832, 1.814, -7.007], [1.277, 1.814, -7.008], [3.832, 8.13, -5.748], [1.277, 8.13, -5.744], [3.832, 4.516, -5.746], [1.277, 4.518, -5.745], [1.277, 0.903, -5.744], [3.832, 0.902, -5.744], [-0.001, 7.226, -5.75], [2.555, -0.0, -5.748], [2.555, 3.613, -5.748], [-0.0, 3.613, -5.748], [2.555, 7.226, -5.75], [5.11, -0.0, -5.748], [-0.001, 6.324, -4.47], [2.555, 9.936, -4.469], [2.554, 2.71, -4.469], [5.11, 2.71, -4.469], [2.556, 6.324, -4.47], [-0.001, 9.937, -4.469], [3.832, 9.033, -4.47], [3.832, 5.42, -4.469], [1.277, 1.808, -4.467], [1.277, 5.422, -4.468], [3.832, 1.808, -4.468], [1.277, 9.034, -4.467], [3.832, 4.517, -3.194], [3.832, 8.13, -3.194], [3.832, 0.903, -3.194], [1.278, 4.517, -3.194], [1.278, 8.13, -3.194], [1.278, 0.903, -3.194], [0.0, 7.227, -3.194], [0.0, 0.0, -3.194], [0.0, 3.613, -3.194], [2.555, 7.227, -3.194], [2.555, 0.0, -3.194], [2.555, 3.613, -3.194], [0.0, 6.323, -1.916], [0.0, 9.936, -1.916], [0.0, 2.71, -1.916], [2.555, 6.323, -1.916], [2.555, 9.936, -1.916], [2.555, 2.71, -1.916], [1.278, 9.033, -1.916], [1.278, 1.807, -1.916], [1.278, 5.42, -1.916], [3.832, 9.033, -1.916], [3.832, 1.807, -1.916], [3.832, 5.42, -1.916], [1.278, 8.13, -0.639], [1.278, 0.903, -0.639], [1.278, 4.517, -0.639], [3.832, 8.13, -0.639], [3.832, 0.903, -0.639], [3.832, 4.517, -0.639], [2.555, 0.0, -0.639], [2.555, 3.613, -0.639], [2.555, 7.227, -0.639], [5.11, 0.0, -0.639], [5.11, 3.613, -0.639], [5.11, 7.227, -0.639], [2.555, 9.936, 0.639], [2.555, 2.71, 0.639], [2.555, 6.323, 0.639], [0.0, 9.936, 0.639], [0.0, 2.71, 0.639], [0.0, 6.323, 0.639], [3.832, 1.807, 0.639], [3.832, 5.42, 0.639], [3.832, 9.033, 0.639], [1.278, 1.807, 0.639], [1.278, 5.42, 0.639], [1.278, 9.033, 0.639], [3.832, 0.903, 1.916], [3.832, 4.517, 1.916], [3.832, 8.13, 1.916], [1.278, 0.903, 1.916], [1.278, 4.517, 1.916], [1.278, 8.13, 1.916], [0.0, 3.613, 1.916], [0.0, 7.227, 1.916], [0.0, 0.0, 1.916], [2.555, 3.613, 1.916], [2.555, 7.227, 1.916], [2.555, 0.0, 1.916], [0.0, 2.71, 3.194], [0.0, 6.323, 3.194], [0.0, 9.936, 3.194], [2.555, 2.71, 3.194], [2.555, 6.323, 3.194], [2.555, 9.936, 3.194], [1.278, 5.42, 3.194], [1.278, 9.033, 3.194], [1.278, 1.807, 3.194], [3.832, 5.42, 3.194], [3.832, 9.033, 3.194], [3.832, 1.807, 3.194], [5.11, 0.001, 4.468], [2.556, 3.614, 4.469], [0.0, 7.228, 4.468], [2.555, 7.228, 4.468], [0.0, 3.614, 4.468], [2.555, 0.0, 4.469], [1.277, 8.13, 4.469], [3.832, 0.904, 4.47], [1.278, 4.516, 4.469], [1.278, 0.904, 4.47], [3.833, 8.13, 4.468], [3.833, 4.517, 4.469], [1.278, 9.032, 5.749], [3.832, 1.806, 5.75], [1.278, 5.419, 5.748], [3.833, 5.419, 5.749], [3.832, 9.032, 5.748], [1.278, 1.805, 5.751], [5.11, 2.709, 5.745], [0.0, 9.936, 5.745], [2.556, 6.322, 5.745], [2.555, 2.709, 5.748], [0.001, 6.322, 5.744], [2.555, 9.935, 5.746], [-0.0, 3.619, 7.007], [0.0, 7.233, 7.008], [2.555, 7.233, 7.008], [0.0, 0.006, 7.01], [2.555, 0.007, 7.01], [2.554, 3.621, 7.013], [1.278, 8.132, 7.021], [3.832, 0.906, 7.023], [3.833, 4.519, 7.022], [3.832, 8.131, 7.02], [1.276, 4.519, 7.021], [1.278, 0.906, 7.024], [1.278, 9.035, 8.347], [3.834, 5.424, 8.346], [1.276, 5.424, 8.346], [3.83, 9.035, 8.346], [3.832, 1.81, 8.349], [1.278, 1.811, 8.349], [-0.001, 9.921, 8.318], [0.0, 6.316, 8.32], [0.0, 2.697, 8.319], [2.555, 6.308, 8.318], [2.554, 9.927, 8.322], [2.556, 2.703, 8.33], [-0.0, 3.807, 9.333], [-0.001, 7.432, 9.343], [-0.0, 0.184, 9.341], [2.555, 0.2, 9.347], [2.554, 7.41, 9.345], [2.555, 3.81, 9.364], [3.837, 4.465, 9.597], [1.273, 4.465, 9.597], [1.282, 8.074, 9.598], [3.837, 0.848, 9.597], [1.273, 0.848, 9.596], [3.827, 8.075, 9.598], [5.098, 5.603, 12.029], [5.096, 1.71, 12.134], [2.548, 9.067, 12.126], [2.521, 6.281, 15.796], [2.504, 1.091, 15.936], [-0.056, 8.988, 18.848], [-0.056, 3.825, 18.907]]}}, {"contact_face": "(100)", "contact_strains_percent": [1.5, -4.3], "area_angstrom2": 55.4, "formula": "B96K12N96", "electron_barrier_eV": 1.38, "hole_barrier_eV": 4.4, "interface_energy_J_per_m2": 2.92, "k_mesh": [4, 4, 1], "largest_force_eV_per_angstrom": 0.089, "relaxation_settled": true, "thickest_mixed_layer_angstrom": 0.0, "contact_atoms": 12, "contact_atoms_over_3.6_angstrom_from_the_semiconductors": 4, "structure_from_the_learned_potential": {"lattice_angstrom": [[0.0, 7.227, 0.0], [-7.665, 0.0, 0.0], [2.482, -1.805, 34.766]], "species": ["K", "K", "K", "K", "N", "N", "N", "N", "N", "N", "B", "B", "B", "B", "B", "B", "N", "N", "N", "N", "N", "N", "B", "B", "B", "B", "B", "B", "N", "N", "N", "N", "N", "N", "B", "B", "B", "B", "B", "B", "N", "N", "N", "N", "N", "N", "B", "B", "B", "B", "B", "B", "N", "N", "N", "N", "N", "B", "N", "B", "B", "B", "B", "B", "N", "N", "N", "N", "N", "N", "B", "B", "B", "B", "B", "B", "N", "N", "N", "N", "N", "N", "B", "B", "B", "B", "B", "B", "N", "N", "N", "N", "N", "N", "B", "B", "B", "B", "B", "B", "N", "N", "N", "N", "N", "N", "B", "B", "B", "B", "B", "B", "N", "N", "N", "N", "N", "N", "B", "B", "B", "B", "B", "B", "N", "N", "N", "N", "N", "N", "B", "B", "B", "B", "B", "B", "B", "B", "B", "B", "B", "B", "N", "N", "N", "N", "N", "N", "B", "B", "B", "B", "B", "B", "N", "N", "N", "N", "N", "N", "B", "B", "B", "B", "B", "B", "N", "N", "N", "N", "N", "N", "B", "B", "B", "B", "B", "B", "N", "N", "N", "N", "N", "N", "B", "B", "B", "B", "B", "B", "N", "N", "N", "N", "N", "N", "K", "K", "K", "K", "K", "K", "K", "K"], "cartesian_positions_angstrom": [[-5.486, 3.903, -12.013], [-7.218, 0.291, -12.0], [-1.606, 3.803, -11.941], [-3.444, 0.196, -11.934], [0.001, 2.59, -9.639], [-5.108, 6.202, -9.641], [-2.554, 2.592, -9.625], [0.003, 6.211, -9.617], [-2.552, 6.206, -9.623], [-5.108, 2.596, -9.616], [-3.829, 5.554, -9.334], [-1.276, 1.939, -9.337], [-3.832, 1.95, -9.323], [-6.387, 5.56, -9.331], [-6.384, 1.946, -9.33], [-1.273, 5.564, -9.327], [-3.832, 0.838, -8.341], [-1.274, 4.454, -8.343], [-6.387, 0.84, -8.342], [-6.386, 4.454, -8.341], [-3.833, 4.453, -8.34], [-1.276, 0.84, -8.341], [-7.663, 3.58, -8.304], [-5.109, 7.193, -8.306], [-2.553, 3.581, -8.302], [-7.664, 7.193, -8.3], [-2.554, -0.034, -8.302], [-5.11, 3.578, -8.298], [0.0, 2.684, -7.033], [-5.111, 6.296, -7.035], [-2.555, 2.686, -7.03], [0.0, 6.298, -7.029], [-2.555, 6.299, -7.03], [-5.109, 2.685, -7.026], [-6.388, 5.405, -6.978], [-1.278, 5.407, -6.977], [-3.832, 5.406, -6.982], [-1.278, 1.793, -6.983], [-3.831, 1.793, -6.979], [-6.386, 1.794, -6.98], [-6.386, 4.499, -5.747], [-3.83, 4.503, -5.749], [-1.278, 4.502, -5.746], [-6.387, 0.888, -5.749], [-3.834, 0.887, -5.748], [-1.278, 0.889, -5.749], [-7.665, 3.606, -5.732], [-2.554, 3.604, -5.729], [-7.665, -0.008, -5.731], [-5.11, -0.011, -5.732], [-2.555, -0.009, -5.73], [-5.106, 3.605, -5.728], [-0.001, 2.705, -4.476], [-2.556, 2.703, -4.474], [-5.11, 6.317, -4.475], [-2.555, 6.318, -4.474], [-5.111, 2.704, -4.473], [-6.388, 1.805, -4.455], [-7.664, 6.318, -4.475], [-3.831, 5.418, -4.455], [-1.277, 1.804, -4.456], [-1.276, 5.42, -4.453], [-6.387, 5.418, -4.455], [-3.833, 1.805, -4.454], [-1.278, 4.517, -3.194], [-1.278, 0.903, -3.194], [-6.387, 4.517, -3.194], [-6.387, 0.903, -3.194], [-3.832, 4.517, -3.194], [-3.832, 0.903, -3.194], [0.0, 0.0, -3.194], [0.0, 3.613, -3.194], [-5.11, 0.0, -3.194], [-5.11, 3.613, -3.194], [-2.555, 0.0, -3.194], [-2.555, 3.613, -3.194], [0.0, 6.323, -1.916], [0.0, 2.71, -1.916], [-5.11, 6.323, -1.916], [-5.11, 2.71, -1.916], [-2.555, 6.323, -1.916], [-2.555, 2.71, -1.916], [-6.387, 1.807, -1.916], [-6.387, 5.42, -1.916], [-3.832, 1.807, -1.916], [-3.832, 5.42, -1.916], [-1.278, 1.807, -1.916], [-1.278, 5.42, -1.916], [-6.387, 0.903, -0.639], [-6.387, 4.517, -0.639], [-3.832, 0.903, -0.639], [-3.832, 4.517, -0.639], [-1.278, 0.903, -0.639], [-1.278, 4.517, -0.639], [-5.11, 3.613, -0.639], [-5.11, 7.227, -0.639], [-2.555, 3.613, -0.639], [-2.555, 7.227, -0.639], [0.0, 3.613, -0.639], [0.0, 7.227, -0.639], [-5.11, 2.71, 0.639], [-5.11, 6.323, 0.639], [-2.555, 2.71, 0.639], [-2.555, 6.323, 0.639], [-7.665, 2.71, 0.639], [-7.665, 6.323, 0.639], [-3.832, 5.42, 0.639], [-3.832, 1.807, 0.639], [-1.278, 5.42, 0.639], [-1.278, 1.807, 0.639], [-6.387, 5.42, 0.639], [-6.387, 1.807, 0.639], [-3.832, 4.517, 1.916], [-3.832, 0.903, 1.916], [-1.278, 4.517, 1.916], [-1.278, 0.903, 1.916], [-6.387, 4.517, 1.916], [-6.387, 0.903, 1.916], [-2.555, 0.0, 1.916], [-2.555, 3.613, 1.916], [0.0, 0.0, 1.916], [0.0, 3.613, 1.916], [-5.11, 0.0, 1.916], [-5.11, 3.613, 1.916], [-2.555, 6.323, 3.194], [-2.555, 2.71, 3.194], [0.0, 6.323, 3.194], [0.0, 2.71, 3.194], [-5.11, 6.323, 3.194], [-5.11, 2.71, 3.194], [-1.278, 1.807, 3.194], [-1.278, 5.42, 3.194], [-6.387, 1.807, 3.194], [-6.387, 5.42, 3.194], [-3.832, 1.807, 3.194], [-3.832, 5.42, 3.194], [-2.554, -0.002, 4.456], [-7.665, -0.002, 4.456], [-7.666, 3.611, 4.456], [-2.554, 3.612, 4.456], [-5.11, 3.612, 4.455], [-5.11, -0.002, 4.456], [-3.833, 0.897, 4.473], [-6.389, 4.51, 4.472], [-1.278, 0.897, 4.472], [-3.833, 4.51, 4.473], [-1.278, 4.511, 4.474], [-6.388, 0.897, 4.474], [-3.834, 1.8, 5.728], [-6.388, 1.799, 5.73], [-6.388, 5.412, 5.728], [-3.832, 5.413, 5.728], [-1.278, 1.798, 5.728], [-1.277, 5.411, 5.732], [-7.666, 6.309, 5.748], [-2.556, 2.695, 5.746], [-0.002, 2.695, 5.748], [-2.554, 6.308, 5.748], [-5.112, 2.697, 5.748], [-5.111, 6.309, 5.748], [-0.001, -0.01, 6.978], [-5.11, 3.604, 6.978], [-7.664, 3.603, 6.978], [-5.11, -0.009, 6.979], [-2.555, -0.009, 6.976], [-2.556, 3.602, 6.978], [-6.388, 4.496, 7.027], [-3.833, 0.883, 7.027], [-1.278, 0.883, 7.027], [-3.832, 4.496, 7.028], [-6.389, 0.881, 7.032], [-1.278, 4.493, 7.033], [-6.389, 5.393, 8.299], [-3.834, 1.779, 8.299], [-1.278, 1.78, 8.298], [-3.832, 5.392, 8.301], [-6.389, 1.78, 8.305], [-1.278, 5.391, 8.306], [-0.002, 6.264, 8.338], [-0.001, 2.652, 8.34], [-5.112, 2.65, 8.34], [-2.556, 2.651, 8.336], [-5.11, 6.264, 8.336], [-2.555, 6.262, 8.338], [-5.111, 3.758, 9.324], [-2.554, 0.145, 9.32], [-7.665, 3.755, 9.33], [0.001, 0.141, 9.328], [-5.111, 0.135, 9.332], [-2.553, 3.748, 9.334], [-6.387, 4.407, 9.613], [-1.278, 0.792, 9.611], [-3.833, 0.787, 9.616], [-3.832, 4.4, 9.62], [-1.278, 4.401, 9.633], [-6.387, 0.789, 9.632], [-2.874, 5.631, 11.936], [-4.68, 2.015, 11.953], [-0.775, 1.939, 12.07], [-6.753, 5.546, 12.115], [-5.636, 0.229, 15.874], [-1.99, 3.843, 15.853], [-1.835, 0.239, 18.948], [-5.839, 3.837, 18.944]]}, "structure_relaxed_in_r2scan": {"lattice_angstrom": [[0.0, 7.227, 0.0], [-7.665, 0.0, 0.0], [2.496, -1.847, 35.063]], "species": ["K", "K", "K", "K", "N", "N", "N", "N", "N", "N", "B", "B", "B", "B", "B", "B", "N", "N", "N", "N", "N", "N", "B", "B", "B", "B", "B", "B", "N", "N", "N", "N", "N", "N", "B", "B", "B", "B", "B", "B", "N", "N", "N", "N", "N", "N", "B", "B", "B", "B", "B", "B", "N", "N", "N", "N", "N", "B", "N", "B", "B", "B", "B", "B", "N", "N", "N", "N", "N", "N", "B", "B", "B", "B", "B", "B", "N", "N", "N", "N", "N", "N", "B", "B", "B", "B", "B", "B", "N", "N", "N", "N", "N", "N", "B", "B", "B", "B", "B", "B", "N", "N", "N", "N", "N", "N", "B", "B", "B", "B", "B", "B", "N", "N", "N", "N", "N", "N", "B", "B", "B", "B", "B", "B", "N", "N", "N", "N", "N", "N", "B", "B", "B", "B", "B", "B", "B", "B", "B", "B", "B", "B", "N", "N", "N", "N", "N", "N", "B", "B", "B", "B", "B", "B", "N", "N", "N", "N", "N", "N", "B", "B", "B", "B", "B", "B", "N", "N", "N", "N", "N", "N", "B", "B", "B", "B", "B", "B", "N", "N", "N", "N", "N", "N", "B", "B", "B", "B", "B", "B", "N", "N", "N", "N", "N", "N", "K", "K", "K", "K", "K", "K", "K", "K"], "cartesian_positions_angstrom": [[-5.45, 3.922, -12.031], [-7.252, 0.307, -12.016], [-1.572, 3.766, -11.959], [-3.469, 0.157, -11.969], [0.0, 2.656, -9.616], [-5.11, 6.269, -9.617], [-2.557, 2.656, -9.597], [-0.0, 6.274, -9.588], [-2.553, 6.27, -9.596], [-5.11, 2.661, -9.588], [-3.831, 5.6, -9.36], [-1.278, 1.985, -9.361], [-3.833, 2.009, -9.337], [-6.388, 5.614, -9.347], [-6.387, 2.002, -9.345], [-1.276, 5.622, -9.336], [-3.833, 0.892, -8.317], [-1.276, 4.505, -8.317], [-6.388, 0.894, -8.316], [-6.387, 4.508, -8.316], [-3.832, 4.507, -8.312], [-1.277, 0.894, -8.312], [-7.663, 3.612, -8.347], [-5.111, 7.226, -8.347], [-2.556, 3.614, -8.341], [-7.666, 7.231, -8.336], [-2.553, 0.001, -8.34], [-5.108, 3.618, -8.336], [0.001, 2.711, -7.024], [-5.11, 6.324, -7.024], [-2.555, 2.711, -7.02], [0.001, 6.326, -7.018], [-2.554, 6.325, -7.02], [-5.11, 2.712, -7.018], [-6.388, 5.426, -7.01], [-1.276, 5.426, -7.007], [-3.831, 5.426, -7.012], [-1.277, 1.812, -7.012], [-3.833, 1.813, -7.008], [-6.386, 1.813, -7.01], [-6.388, 4.516, -5.745], [-3.833, 4.516, -5.744], [-1.278, 4.515, -5.744], [-6.387, 0.903, -5.744], [-3.833, 0.902, -5.744], [-1.278, 0.903, -5.744], [-7.665, 3.612, -5.75], [-2.556, 3.613, -5.748], [-7.665, 0.0, -5.746], [-5.11, -0.001, -5.75], [-2.555, -0.0, -5.748], [-5.11, 3.614, -5.747], [0.001, 2.71, -4.47], [-2.554, 2.71, -4.469], [-5.11, 6.323, -4.47], [-2.555, 6.323, -4.469], [-5.109, 2.71, -4.469], [-6.386, 1.808, -4.468], [-7.664, 6.323, -4.468], [-3.832, 5.421, -4.468], [-1.277, 1.807, -4.468], [-1.277, 5.421, -4.468], [-6.388, 5.421, -4.468], [-3.832, 1.808, -4.468], [-1.278, 4.517, -3.194], [-1.278, 0.903, -3.194], [-6.387, 4.517, -3.194], [-6.387, 0.903, -3.194], [-3.832, 4.517, -3.194], [-3.832, 0.903, -3.194], [0.0, 0.0, -3.194], [0.0, 3.613, -3.194], [-5.11, 0.0, -3.194], [-5.11, 3.613, -3.194], [-2.555, 0.0, -3.194], [-2.555, 3.613, -3.194], [0.0, 6.323, -1.916], [0.0, 2.71, -1.916], [-5.11, 6.323, -1.916], [-5.11, 2.71, -1.916], [-2.555, 6.323, -1.916], [-2.555, 2.71, -1.916], [-6.387, 1.807, -1.916], [-6.387, 5.42, -1.916], [-3.832, 1.807, -1.916], [-3.832, 5.42, -1.916], [-1.278, 1.807, -1.916], [-1.278, 5.42, -1.916], [-6.387, 0.903, -0.639], [-6.387, 4.517, -0.639], [-3.832, 0.903, -0.639], [-3.832, 4.517, -0.639], [-1.278, 0.903, -0.639], [-1.278, 4.517, -0.639], [-5.11, 3.613, -0.639], [-5.11, 7.227, -0.639], [-2.555, 3.613, -0.639], [-2.555, 7.227, -0.639], [0.0, 3.613, -0.639], [0.0, 7.227, -0.639], [-5.11, 2.71, 0.639], [-5.11, 6.323, 0.639], [-2.555, 2.71, 0.639], [-2.555, 6.323, 0.639], [-7.665, 2.71, 0.639], [-7.665, 6.323, 0.639], [-3.832, 5.42, 0.639], [-3.832, 1.807, 0.639], [-1.278, 5.42, 0.639], [-1.278, 1.807, 0.639], [-6.387, 5.42, 0.639], [-6.387, 1.807, 0.639], [-3.832, 4.517, 1.916], [-3.832, 0.903, 1.916], [-1.278, 4.517, 1.916], [-1.278, 0.903, 1.916], [-6.387, 4.517, 1.916], [-6.387, 0.903, 1.916], [-2.555, 0.0, 1.916], [-2.555, 3.613, 1.916], [0.0, 0.0, 1.916], [0.0, 3.613, 1.916], [-5.11, 0.0, 1.916], [-5.11, 3.613, 1.916], [-2.555, 6.323, 3.194], [-2.555, 2.71, 3.194], [0.0, 6.323, 3.194], [0.0, 2.71, 3.194], [-5.11, 6.323, 3.194], [-5.11, 2.71, 3.194], [-1.278, 1.807, 3.194], [-1.278, 5.42, 3.194], [-6.387, 1.807, 3.194], [-6.387, 5.42, 3.194], [-3.832, 1.807, 3.194], [-3.832, 5.42, 3.194], [-2.555, 0.002, 4.467], [-7.666, 0.001, 4.468], [-7.665, 3.615, 4.467], [-2.555, 3.614, 4.467], [-5.11, 3.615, 4.467], [-5.111, 0.001, 4.468], [-3.833, 0.904, 4.47], [-6.388, 4.517, 4.47], [-1.278, 0.904, 4.469], [-3.832, 4.517, 4.47], [-1.278, 4.517, 4.47], [-6.388, 0.903, 4.471], [-3.834, 1.806, 5.748], [-6.389, 1.805, 5.75], [-6.389, 5.42, 5.748], [-3.834, 5.419, 5.748], [-1.278, 1.806, 5.748], [-1.279, 5.419, 5.75], [-7.666, 6.322, 5.744], [-2.556, 2.709, 5.744], [-0.001, 2.709, 5.744], [-2.556, 6.322, 5.743], [-5.111, 2.709, 5.743], [-5.112, 6.323, 5.744], [-0.003, 0.004, 7.012], [-5.113, 3.618, 7.008], [-7.666, 3.618, 7.011], [-5.112, 0.004, 7.014], [-2.557, 0.005, 7.006], [-2.558, 3.618, 7.012], [-6.39, 4.518, 7.02], [-3.835, 0.904, 7.02], [-1.279, 0.904, 7.02], [-3.835, 4.517, 7.02], [-6.39, 0.903, 7.024], [-1.28, 4.516, 7.022], [-6.389, 5.423, 8.34], [-3.834, 1.806, 8.339], [-1.281, 1.809, 8.338], [-3.838, 5.419, 8.341], [-6.391, 1.804, 8.348], [-1.278, 5.417, 8.345], [-0.001, 6.312, 8.318], [-0.003, 2.699, 8.318], [-5.113, 2.698, 8.317], [-2.557, 2.697, 8.314], [-5.113, 6.312, 8.318], [-2.558, 6.31, 8.315], [-5.113, 3.811, 9.338], [-2.557, 0.202, 9.329], [-7.668, 3.806, 9.351], [-0.0, 0.188, 9.355], [-5.112, 0.18, 9.364], [-2.557, 3.789, 9.36], [-6.389, 4.464, 9.595], [-1.28, 0.848, 9.592], [-3.832, 0.848, 9.594], [-3.836, 4.46, 9.597], [-1.281, 4.464, 9.608], [-6.389, 0.852, 9.614], [-2.695, 5.642, 11.838], [-4.681, 2.026, 11.955], [-0.783, 1.912, 12.103], [-6.595, 5.512, 12.17], [-5.766, 0.29, 16.164], [-1.984, 3.838, 16.021], [-1.901, 0.232, 18.968], [-5.807, 3.844, 18.975]]}}], "notes_on_the_results": {"notes": ["in cell 2 the thin contact has sheared, changed its structure or lost its order, as most atoms in its middle have left its crystal's sites, and the interface energy includes what that gained"]}, "run_times": ["structure search with the learned potential PET-MAD, 4 runs (136 to 204 atoms): 757 to 1,263 s each on 16 vCPUs (Intel Xeon).", "r²SCAN relaxation in our DFT code, 4 runs (136 to 204 atoms): 190 to 344 s each on 16 vCPUs (AMD EPYC).", "r²SCAN single point in our DFT code (136 atoms): 248 s on 16 vCPUs (AMD EPYC).", "r²SCAN single point in our DFT code, 3 runs (202 to 204 atoms): 115 to 189 s each on 16 vCPUs (AMD EPYC)."]}